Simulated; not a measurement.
{"formula": "K2WBr4Cl2", "space_group": "C2/m", "property": "electric field gradients and quadrupole couplings", "method": {"name": "r²SCAN+U+rVV10 (U = 3 eV on W)", "program": "dft", "known_error": "In our tests on 74 crystals, none a known magnet or with a U, 83 quadrupole couplings lay typically 10% from the measured ones, but small ones can be far off, and in four salts with nearly degenerate d orbitals Fe's Mössbauer splittings were mostly 1.6 to 3 times too large."}, "notes": ["The gradients are for atoms at rest. Vzz is the tensor's principal value of largest size. A coupling is the size of eQVzz/h, for the isotope's tabulated quadrupole moment Q (Stone, IAEA, INDC(NDS)-0833, 2021).", "Spin–orbit coupling is left out, which can move the gradients at and beside W. In our tests it moved some heavy elements' by next to nothing, and Bi's in Bi₂Se₃ by over half.", "We haven't compared a gradient at W with measurement, so the known error doesn't cover it.", "The gradients are those of the magnetic state, whose order, uneven filling of the orbitals or slight distortion can give a site a gradient or an asymmetry that the structure's symmetry forbids. Where it makes a site's atoms differ, the largest is given. An NQR line leaves out the hyperfine field of that order, which would split it.", "The remaining notes are on the crystal's structure and ground state.", "The magnetic orders were compared without spin–orbit coupling, which is strong on W, and can change which is lowest.", "r²SCAN+U+rVV10 can choose the wrong magnetic order, or give one to a crystal that really has none."], "caution": "The crystal's structure or ground state is in some doubt; see the notes after the results.", "values": {"sites": {"K": {"Vzz_1e21_V_per_m2": -0.53, "asymmetry": 0.17, "isotope": "39K", "quadrupole_coupling_size_MHz": 0.779, "highest_NQR_line_MHz": 0.391}, "W": {"Vzz_1e21_V_per_m2": -24.6, "asymmetry": 0.76}, "Br": {"Vzz_1e21_V_per_m2": 25.7, "asymmetry": 0.08, "isotope": "79Br", "quadrupole_coupling_size_MHz": 191, "highest_NQR_line_MHz": 95.8}, "Cl": {"Vzz_1e21_V_per_m2": 10.9, "asymmetry": 0.51, "Vzz_axis": "towards a neighbouring W", "isotope": "35Cl", "quadrupole_coupling_size_MHz": 21.6, "highest_NQR_line_MHz": 11.2}}}, "structure": {"cell": {"a": 12.202, "b": 7.336, "c": 7.517, "beta": 128.8}, "sites": [["K", "4i", 0.2487, 0, 0.7727], ["W", "2a", 0, 0, 0], ["Br", "8j", 0.0319, 0.2451, 0.2723], ["Cl", "4i", 0.2456, 0, 0.1948]], "relaxed_in": "r²SCAN+U+rVV10 (U = 3 eV on W)", "starting_structure": "a calculated one, made by putting other elements into a structure from the Materials Project or the Crystallography Open Database and relaxing it with the learned potential PET-OMat"}, "ground_state": {"method": "r²SCAN+U+rVV10", "program": "dft", "energy_above_hull_meV_per_atom": 1, "magnetic_order": "antiferromagnetic"}, "notes_on_the_results": {"notes": ["By Löwdin's projections, Cl's p orbital along the axis of Vzz holds 1.69 electrons, and the two across it 1.89 each on average. These counts move charge from anions to cations, so they compare only between sites with like neighbours, and to about 0.03 electron. In our tests such counts followed large changes of a gradient, but not always those of about 10%.", "The remaining notes are on the crystal's structure and ground state.", "The electrons with a U may settle in several states, and this is the lowest that a search found in this cell.", "The gap in r²SCAN+U+rVV10 may be too narrow, but a U on Mo or W can also open a gap in a crystal that is really a metal."]}, "run_times": {"this_property": ["r²SCAN+U+rVV10 single point with electric field gradients (18 atoms, 72 k-points, spin-polarised): 50 s on 16 vCPUs (Intel Xeon).", "r²SCAN+U+rVV10 single point (18 atoms, 72 k-points, spin-polarised): 74 s on 16 vCPUs (Intel Xeon).", "Together these used 33 vCPU-minutes."]}}